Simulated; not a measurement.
{"formula": "C6H9BrN4O", "space_group": "P-1", "property": "relaxed structure and formation energy", "method": {"name": "r²SCAN+rVV10", "program": "dft", "known_error": "On molecular and organic crystals with hydrogen in our tests, none with a Hubbard U, it put 14 formation energies 0.1 eV per atom below their measured enthalpies, and made volumes 5% too small, on average. Its competing phases and elements may have used any of our builds. Put on one zero, their energies agreed within 0.13 meV per atom in nine of ten, but about one magnetic run in fifty ended in another state."}, "notes": ["The hull is built from a list of measured and predicted phases of these elements, in the same method. Most of those were relaxed by a learned potential and then loosely by DFT, which in a few left the potential's cell as it was.", "The formation energy leaves out zero-point energy, which matters with so much hydrogen, and in our tests those of compounds rich in N–H bonds lay 0.06 to 0.19 eV per atom below their measured enthalpies.", "The cohesive energy is relative to free atoms, and not to free molecules.", "An organic compound can lie far above the hull and still keep, since its bonds change only over high barriers.", "The groups are judged by their atoms' distances, and leave out bonds to metals.", "A label such as C1 counts that element's sites, in the structure's order.", "The formation energy is relative to graphite, H₂ molecules, O₂ molecules, N₂ molecules and solid Br₂.", "Our list of phases has no other structure of this formula, so none was compared.", "In a crystal of molecules, the gap in r²SCAN+rVV10 was typically 35 to 45% narrower than by G₀W₀ in our tests."], "values": {"formation_energy_eV_per_atom": -0.198, "energy_above_hull_meV_per_atom": 219, "cohesive_energy_eV_per_atom": 4.52, "band_gap_eV": 3.55, "gap_is_direct": false, "least_direct_gap_eV": 3.57, "density_g_per_cm3": 1.79, "volume_Å3_per_atom": 10.28, "magnetic_order": "none", "covalent_groups_of_non_metals_per_formula_unit": {"C6H7N4": 1, "H2O": 1}, "dimensions_of_bonding": 0, "is_polar": false, "nearest_neighbours_Å": {"H–O": 0.98, "H–N": 1.03, "C–H": 1.08, "C–N": 1.33, "C–C": 1.39, "H–Br": 2.28}, "neighbours": {"C1, C2, C5 and C6": "1 H at 1.08 Å, 1 N at 1.33 to 1.34 Å and 1 C at 1.39 to 1.41 Å (N–C–C 107 to 111°)", "C3 and C4": "3 C at 1.39 to 1.44 Å", "H1, H3, H6 and H8": "1 C at 1.08 Å", "H2": "1 N at 1.05 Å, facing 1 O at 1.62 Å (N–H···O 169°)", "H4 and H9": "1 O at 0.98 Å, facing 1 Br at 2.30 to 2.34 Å (O–H···Br 159 to 171°)", "H5": "1 N at 1.07 Å, facing 1 N at 1.64 Å (N–H···N 179°)", "H7": "1 N at 1.03 Å, facing 1 Br at 2.28 Å (N–H···Br 173°)", "O": "2 H at 0.98 Å (104° apart)", "N1, N3 and N4": "1 H at 1.03 to 1.07 Å, 1 C at 1.34 Å and 1 N at 1.34 to 1.35 Å (C–N–N 109 to 112°)", "N2": "1 C at 1.33 Å and 1 N at 1.35 Å (C–N–N 106°)", "Br": "3 H (1 at 2.28, 1 at 2.30 and 1 at 2.34 Å)"}, "lowest_mixture_of_other_formulas": [{"formula": "NH4Br", "space_group": "P-43m", "share_of_atoms": 0.286, "formation_energy_eV_per_atom": -0.6, "structure_is_from": "the Materials Project"}, {"formula": "NH4CH2O2N", "space_group": "Ibam", "share_of_atoms": 0.262, "formation_energy_eV_per_atom": -0.731, "structure_is_from": "the Materials Project"}, {"formula": "C3H6N6", "space_group": "P2_1/c", "share_of_atoms": 0.238, "formation_energy_eV_per_atom": -0.23}, {"formula": "C", "share_of_atoms": 0.214}], "energy_above_that_mixture_meV_per_atom": 219}, "measured": ["Measured at 223 K: a = 7.135 Å, b = 8.505 Å, c = 9.056 Å, α = 112.52°, β = 108.53° and γ = 97.31° (Domasevitch and Boldog, Acta Crystallographica C, 2005; COD 2014785). The relaxed volume is 6.4% smaller. In the measured cell, the relaxed fractional coordinates put every atom but H within 0.15 Å of its measured place, and every H within 0.29 Å. A measured place of H is often rough, above all where it was found with X-rays, which hardly see H and put it too near the atom that it is bonded to.", "Measured: volume 10.99 Å³/atom (223 K, diffraction)."], "structure": {"cell": {"a": 6.903, "b": 8.497, "c": 8.927, "alpha": 112.14, "beta": 111.05, "gamma": 97.1}, "sites": [["C", "2i", 0.2305, 0.2799, 0.4116], ["C", "2i", 0.2318, 0.5814, 0.287], ["C", "2i", 0.2455, 0.5971, 0.4522], ["C", "2i", 0.2474, 0.4594, 0.5098], ["C", "2i", 0.2564, 0.774, 0.5478], ["C", "2i", 0.2663, 0.4748, 0.6753], ["H", "2i", 0.2137, 0.2117, 0.2759], ["H", "2i", 0.24, 0.7776, 0.1898], ["H", "2i", 0.2231, 0.4687, 0.1723], ["H", "2i", 0.2288, 0.9064, 0.0078], ["H", "2i", 0.2433, 0.9882, 0.4688], ["H", "2i", 0.2637, 0.8458, 0.6796], ["H", "2i", 0.2606, 0.2743, 0.7641], ["H", "2i", 0.2778, 0.5855, 0.7923], ["H", "2i", 0.4297, 0.8382, 0.0504], ["O", "2i", 0.2796, 0.8139, 0.0355], ["N", "2i", 0.2338, 0.7388, 0.2871], ["N", "2i", 0.2393, 0.193, 0.5096], ["N", "2i", 0.2498, 0.8557, 0.4449], ["N", "2i", 0.2624, 0.3144, 0.6695], ["Br", "2i", 0.2325, 0.1493, 0.944]], "relaxed_in": "r²SCAN+rVV10", "before_relaxation": {"source": "a measured one from the Crystallography Open Database", "space_group": "P-1", "cell": {"a": 7.135, "b": 8.505, "c": 9.056, "alpha": 112.52, "beta": 108.53, "gamma": 97.31}, "sites": [["C", "2i", 0.2298, 0.28, 0.4041], ["C", "2i", 0.2315, 0.58, 0.2806], ["C", "2i", 0.2423, 0.5954, 0.4417], ["C", "2i", 0.2464, 0.4584, 0.5001], ["C", "2i", 0.2472, 0.7709, 0.5333], ["C", "2i", 0.2663, 0.4743, 0.6617], ["H", "2i", 0.2137, 0.2273, 0.2846], ["H", "2i", 0.2229, 0.759, 0.1887], ["H", "2i", 0.226, 0.4744, 0.1861], ["H", "2i", 0.227, 0.8935, 0.0036], ["H", "2i", 0.2427, 0.9673, 0.4639], ["H", "2i", 0.2543, 0.8245, 0.6502], ["H", "2i", 0.2742, 0.2921, 0.7485], ["H", "2i", 0.2803, 0.5805, 0.7598], ["H", "2i", 0.4075, 0.8492, 0.0566], ["O", "2i", 0.2799, 0.8219, 0.0357], ["N", "2i", 0.2302, 0.736, 0.2791], ["N", "2i", 0.2389, 0.1917, 0.4992], ["N", "2i", 0.2405, 0.8529, 0.4332], ["N", "2i", 0.2624, 0.3148, 0.6571], ["Br", "2i", 0.242, 0.1556, 0.9348]]}}, "notes_on_the_results": {"notes": ["DFT reaches this structure both by itself and after a learned potential has taken the relaxation's first steps. No distortion of lower symmetry was looked for, except any that an order of spins or orbitals brings, so the crystal may be unstable against one.", "Its volume ends 6% smaller than in the measured structure from which it began. The calculation leaves out thermal and zero-point expansion.", "The strongest bonds, judged by their lengths, form separate C₆H₇N₄ and H₂O groups and single Br atoms, and the shortest contact between those is H–O at 1.62 Å. Between atoms other than H it is O–N at 2.66 Å.", "The relaxed crystal is itself among the listed phases, and the Materials Project or the COD lists a sample in its space group.", "No moments survive from a start with parallel spins.", "The band gap is indirect, from Γ to the zone-boundary point k = (0, 0.5, −0.5). The least direct gap lies at the zone-boundary point k = (0, 0.5, −0.5). Here k is in the reciprocal axes of the conventional cell."]}, "run_times": {"relaxation_and_ground_state": ["The learned potential PET-MAD, first guess at the structure, which DFT may not use (42 atoms): 46 s on 4 vCPUs (AMD EPYC).", "r²SCAN+rVV10 single point, 2 runs (42 atoms, 36 k-points, spin-polarised): 15 s each on 16 vCPUs (AMD EPYC).", "r²SCAN+rVV10 relaxation, 5 runs (42 atoms): from 9 s (36 k-points, 2 steps) to 37 s (36 k-points, 15 steps) on 16 vCPUs (AMD EPYC), summing to 1.7 min.", "r²SCAN+rVV10 single point with band energies, 3 runs (42 atoms, 36 k-points): from 10 s (bands at 15 k-points) to 17 s (bands at 124 k-points) on 16 vCPUs (AMD EPYC), summing to 38 s.", "Together these used 48 vCPU-minutes."]}}